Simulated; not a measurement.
{"formula": "BaSr2CaCl8", "space_group": "Pmmm", "property": "effective masses", "method": {"name": "r²SCAN+rVV10 without spin–orbit coupling or phonons, as the bare bands' conductivity masses, averaged over each edge's carriers at 300 K", "program": "The DFT code and BoltzTraP2 26.3.1", "known_error": "In our tests against HSE06 with spin–orbit coupling, r²SCAN's mean masses were 8% off for the electrons of 12 semiconductors and 13% off for the holes of nine, which were mostly too light."}, "notes": ["A carrier's mass is the harmonic mean over directions.", "The distance to the next band is the least at one k-point, among the states within 0.1 eV of the edge.", "Coordinates of k are in the reciprocal axes of the conventional cell.", "The remaining notes are on the crystal's structure and ground state.", "The gap of a halide in r²SCAN+rVV10 is typically 25 to 35% too narrow, by our tests."], "values": {"electron_mass_mₑ": 0.86, "electron_masses_by_direction_mₑ": {"along b": 0.79, "along a": 0.88, "along c": 0.93}, "electron_density_of_states_mass_mₑ": 1.0, "effective_density_of_conduction_states_at_300_K_per_cm3": 2.6e+19, "conduction_bottom_at": "zone-boundary point k = (0.5, 0, 0)", "distance_to_the_next_conduction_band_eV": 0.16, "hole_mass_mₑ": 1.3, "hole_masses_by_direction_mₑ": {"along a": 1.2, "along b": 1.3, "along c": 1.3}, "hole_density_of_states_mass_mₑ": 3.9, "effective_density_of_valence_states_at_300_K_per_cm3": 1.9e+20, "valence_top_at": "zone-boundary point k = (0.5, 0, 0)", "distance_to_the_next_valence_band_eV": 0.0}, "structure": {"cell": {"a": 4.969, "b": 6.973, "c": 9.771}, "sites": [["Ba", "1a", 0, 0, 0], ["Sr", "2t", 0.5, 0.5, 0.2593], ["Ca", "1c", 0, 0, 0.5], ["Cl", "2o", 0.5, 0.2627, 0], ["Cl", "2p", 0.5, 0.237, 0.5], ["Cl", "4u", 0, 0.2515, 0.2655]], "relaxed_in": "r²SCAN+rVV10", "starting_structure": "a calculated one from the Alexandria database"}, "ground_state": {"method": "r²SCAN+rVV10", "program": "dft", "energy_above_hull_meV_per_atom": 32, "magnetic_order": "none"}, "notes_on_the_results": {"notes": ["Two bands meet at the valence top, to within 5 meV.", "The remaining notes are on the crystal's structure and ground state.", "The crystal's relaxation began in space group P2/m with 12 atoms in the primitive cell, and ended within 0.03 Å of the higher symmetry of space group Pmmm."]}, "run_times": {"this_property": ["r²SCAN+rVV10 single point with band energies, 6 runs (12 atoms, 36 k-points): from 7 s (bands at 52 k-points) to 22 s (bands at 320 k-points) on 16 vCPUs, summing to 80 s.", "r²SCAN+rVV10 single point with band energies (12 atoms, 36 k-points, bands at 1 k-point): 10 s on 4 vCPUs (Intel Xeon).", "BoltzTraP2, band interpolation and Boltzmann transport (12 atoms, 10 bands, 761 irreducible k-points): 23 s on 4 vCPUs (Intel Xeon).", "Together these used 24 vCPU-minutes."]}}